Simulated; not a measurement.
{"guest": "Si", "face": "γ-TiAl(110)", "about": "Si in place of Ti, from the face inwards. That bears on whether it gathers at the face of a growing film of TiAl, or is buried in it. The face was cut from the crystal with a = 2.81, c = 4.06 Å, with Al outermost. Its indices are those of the usual four-atom cell, whose a is √2 times that one. In r²SCAN+rVV10 a thinner clean slab has a lower magnetic state, which isn't used.", "method": "Plane-wave PAW DFT in VASP 6.6.1, with its usual datasets at 450 eV. rev-vdW-DF2 made the structures, from the proposals of the learned potential PET-MAD. RPBE, BEEF-vdW and r²SCAN+rVV10 are single points on those, with all lengths scaled to each one's own lattice. The face is an ideal one, in a small cell with no other defect, and energies are electronic unless they say otherwise. The slab is Al30Ti24, 11.2 Å thick with its lowest 18 atoms held, in a cell of 0.68 nm² by 24.7 Å. Its k-mesh is 3×3 for structures and 4×4 shifted for energies, which are extrapolated from a Gaussian smearing of 0.2 eV, and have a dipole correction. The slab's runs have no spin, and each state was tested for a magnet from one start in rev-vdW-DF2. Against rev-vdW-DF2's, lengths are +1.2% in RPBE, +0.4% in BEEF-vdW, +0.0% in r²SCAN+rVV10. The guest is counted from solid Si, and the atom that it replaces from solid Ti, which needn't be in equilibrium with this compound.", "search": "One Ti atom was replaced in each of 2 of its planes. At each site, PET-MAD relaxed 32 starts up to 1.5 Å off the site, and DFT the lowest one or two that stayed within 2.4 Å of it and left the other atoms on theirs. Any structure in which whole planes of the film had slid was set aside, even if lower, since these values are for the unfaulted film. The guest may be lower between the atoms, on top of the face, or where a neighbour has filled the site, none of which is sought here, and nor is any barrier.", "known_errors": ["Our check against measurements, mostly quoted ones, had only lone atoms in pure metals, with no halogen and only two on a lattice site. It added the interstitials' zero-point energies. For the deepest H's energy against the enthalpy of solution in the bulk, in 14 cases (H), rev-vdW-DF2 was off by a mean 0.11 eV (24% of their mean size), and by 21% in the changes between them, which met our mark. The first figure is 42% in RPBE, 52% in BEEF-vdW and 23% in r²SCAN+rVV10. For the face's state against the deepest, beside the enthalpy of segregation, in 15 cases (C, S, Si and H), rev-vdW-DF2 was off by a mean 0.29 eV (23% of their mean size), and by 56% in the changes between them, which missed our mark. The first figure is 25% in RPBE, 25% in BEEF-vdW and 30% in r²SCAN+rVV10. Those on a lattice site were off by 0.70 eV (50%) and 0.75 eV (79%), against measurements that we had marked beforehand as weak.", "In random samples, the differences between a case's states and tops moved by a mean 0.01 eV (1% of their mean size) and at most 0.10 eV, in 174 cases, with two more k-points each way in rev-vdW-DF2. Lone atoms' formation energies then moved by a mean 0.01 eV (1% of their mean size) and at most 0.14 eV, in 171 cases. The Bader charges' grid wasn't tested.", "Our DFT code, a second code with its own datasets, differed on the energies between states and tops by a mean 0.02 eV (1% of their mean size) and at most 0.14 eV, in 122 cases, and in r²SCAN+rVV10 by a mean 0.02 eV (1% of their mean size) and at most 0.15 eV, in 122 cases. It didn't repeat the formation energies.", "On lattice sites, a larger slab moved those differences in rev-vdW-DF2 by a mean 0.11 eV (13% of their mean size) and at most 0.53 eV, in 18 cases, and the formation energies by a mean 0.09 eV (5% of their mean size) and at most 0.59 eV, in 20 cases.", "Between the atoms, a larger slab moved those differences in rev-vdW-DF2 by a mean 0.08 eV (4% of their mean size) and at most 0.37 eV, in 9 cases, and the formation energies by a mean 0.05 eV (4% of their mean size) and at most 0.20 eV, in 9 cases.", "With three times the starts, on the same potential, 1 of 119 states and 1 of 15 tops were new or over 0.05 eV lower."], "sites": [{"site_under_the_outermost_atoms_Å": 1.3, "the_guest_lies": "in the site", "formation_energy_eV": {"rev-vdW-DF2": -0.2, "RPBE": -0.14, "BEEF-vdW": -0.13, "r²SCAN+rVV10": -0.09, "range": "0.11 eV, 79% of their mean size", "signs": "agree"}, "energy_over_that_at_4.2_Å_eV": {"rev-vdW-DF2": -0.21, "RPBE": -0.17, "BEEF-vdW": -0.2, "r²SCAN+rVV10": -0.19, "range": "0.04 eV, 21% of their mean size", "signs": "agree"}, "in_rev-vdW-DF2": {"move_off_the_site_Å": 0.21, "height_over_the_clean_face's_outermost_atoms_Å": -1.1, "nearest_neighbours_Å": {"Ti": [2.66, 2.66, 2.89], "Al": [2.71, 2.71, 2.74, 2.74, 2.98, 2.98, 2.99, 2.99]}, "bader_charge_e": -1.46, "largest_move_of_a_film_atom_Å": 0.18, "it_and_its_neighbours_Å": "Si 0.00 0.00 -1.10; Ti -0.88 2.49 -1.38; Ti 0.88 -2.49 -1.39; Al 2.42 -0.56 0.00; Al -2.42 0.56 0.00; Al -1.55 -1.98 -0.02; Al 1.55 1.98 -0.02; Ti 0.00 0.00 -3.99; Al 2.40 -0.64 -2.75; Al -2.40 0.64 -2.75; Al -1.50 -2.00 -2.74; Al 1.50 2.00 -2.74"}}, {"site_under_the_outermost_atoms_Å": 4.2, "the_guest_lies": "in the site", "formation_energy_eV": {"rev-vdW-DF2": 0.01, "RPBE": 0.04, "BEEF-vdW": 0.07, "r²SCAN+rVV10": 0.1, "range": "0.09 eV, of values near zero", "signs": "too near zero to tell"}, "in_rev-vdW-DF2": {"move_off_the_site_Å": 0.02, "height_over_the_clean_face's_outermost_atoms_Å": -4.18, "nearest_neighbours_Å": {"Ti": [2.6, 2.62, 2.66, 2.66], "Al": [2.85, 2.85, 2.85, 2.85, 2.88, 2.88, 2.88, 2.88]}, "bader_charge_e": -1.35, "largest_move_of_a_film_atom_Å": 0.24, "it_and_its_neighbours_Å": "Si 0.00 0.00 -4.18; Ti 0.00 0.00 -6.78; Ti 0.00 0.00 -1.56; Ti 0.89 -2.50 -4.17; Ti -0.89 2.50 -4.17; Al -2.40 0.65 -5.56; Al 2.40 -0.65 -5.56; Al -1.49 -2.00 -5.55; Al 1.49 2.00 -5.54; Al 2.42 -0.65 -2.76; Al -2.42 0.65 -2.76; Al 1.49 2.02 -2.77; Al -1.50 -2.02 -2.77"}}], "run_times": ["rev-vdW-DF2 single points on a crystal at several volumes in VASP, 3 runs (2 atoms): 267 to 539 s each on 16 vCPUs (AMD EPYC, Intel Xeon).", "RPBE single points on a crystal at several volumes in VASP, 3 runs (2 atoms): 23 to 63 s each on 16 vCPUs (AMD EPYC).", "BEEF-vdW single points on a crystal at several volumes in VASP, 3 runs (2 atoms): 256 to 542 s each on 16 vCPUs (AMD EPYC, Intel Xeon).", "r²SCAN+rVV10 single points on a crystal at several volumes in VASP, 3 runs (2 atoms): 143 to 367 s each on 16 vCPUs (AMD EPYC).", "a search with the learned potential PET-MAD, 3 runs (54 atoms): 42 to 55 s each on 16 vCPUs (AMD EPYC).", "rev-vdW-DF2 relaxation of a slab in VASP, with the learned potential PET-MAD choosing the steps, 4 runs (54 atoms): 562 to 732 s each on 16 vCPUs (AMD EPYC, Intel Xeon).", "rev-vdW-DF2 single point on a slab in VASP, with Bader's charges by critic2, 3 runs (54 atoms): 611 to 741 s each on 16 vCPUs (AMD EPYC, Intel Xeon).", "RPBE, BEEF-vdW and r²SCAN+rVV10 single points on a slab in VASP, 3 runs (54 atoms): 2,292 to 2,460 s each on 16 vCPUs (AMD EPYC).", "rev-vdW-DF2 test for spin in VASP, 3 runs (54 atoms): 1,442 to 2,416 s each on 16 vCPUs (AMD EPYC)."]}